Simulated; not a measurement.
{"series": "Ions by the loss of X from MgBrX, in the gas", "what_changes": "the ligand X", "about": "These values are gathered from the members' own records, and the series may have further members that aren't given here. A pair of members is compared in the methods that have both. The methods disagree on it if two put it in opposite orders, each by more than any stated margin, and it's otherwise too close to tell if one is within that margin. Signs are counted likewise. A percentage is null where the mean size is within the margin. Agreement between methods doesn't show that they're right.", "quantities": [{"quantity": "the threshold at 0 K of dissociative attachment, with the electron on what is lost, in eV", "methods_and_checks": ["A threshold is the least energy that an electron has to bring for the parts at rest, with no barrier or resonance calculated, and a negative one means that the step gives out energy. Single points in PySCF, in a triple-zeta basis with diffuse functions (quadruple zeta for CCSD(T)), on ωB97X-D3(BJ) structures, with a shared spin–orbit shift and, unless the value is vertical, zero-point energy. A member may never have been made. Each ion has the lowest form that any start reached. Other isomers weren't searched for, and may lie lower. Thresholds of attachment aren't checked against measurements."], "members": [{"member": "e⁻ + MgCpBr → MgBr + Cp⁻ (X = Cp)", "ωB97M-V": 1.84, "PBE0-D3(BJ)": 1.73, "r²SCAN-D4": 1.74, "B2GP-PLYP-D3(BJ)": 1.74, "CCSD(T)": 1.85}, {"member": "e⁻ + MgClBr → MgBr + Cl⁻ (X = Cl)", "ωB97M-V": 1.19, "PBE0-D3(BJ)": 1.06, "r²SCAN-D4": 1.09, "B2GP-PLYP-D3(BJ)": 1.11, "CCSD(T)": 1.2}, {"member": "e⁻ + MgBr2 → MgBr + Br⁻ (X = Br)", "ωB97M-V": 0.86, "PBE0-D3(BJ)": 0.74, "r²SCAN-D4": 0.75, "B2GP-PLYP-D3(BJ)": 0.8, "CCSD(T)": 0.84}, {"member": "e⁻ + MgBr(NH2) → MgBr + NH2⁻ (X = NH2, amido)", "ωB97M-V": 2.92, "PBE0-D3(BJ)": 2.78, "r²SCAN-D4": 2.76, "B2GP-PLYP-D3(BJ)": 2.81, "CCSD(T)": 2.85}, {"member": "e⁻ + MgBr(OH) → MgBr + OH⁻ (X = OH, hydroxo)", "ωB97M-V": 2.94, "PBE0-D3(BJ)": 2.77, "r²SCAN-D4": 2.81, "B2GP-PLYP-D3(BJ)": 2.82, "CCSD(T)": 2.92}], "agreement": {"margin": 0.05, "all methods": {"on_each_member's_sign": {"agree": 5, "disagree": 0}, "on_each_pair's_order": {"agree": 9, "disagree": 0, "too_close_to_tell": 1}}, "PBE0-D3(BJ) against ωB97M-V": {"on_each_member's_sign": {"agree": 5, "disagree": 0}, "on_each_pair's_order": {"agree": 9, "disagree": 0, "too_close_to_tell": 1}, "mean_difference": -0.134, "mean_absolute_difference_as_percent_of_the_mean_size": 6.9, "mean_absolute_difference_in_changes_between_members_as_percent_of_their_mean_size": 2.4}, "r²SCAN-D4 against ωB97M-V": {"on_each_member's_sign": {"agree": 5, "disagree": 0}, "on_each_pair's_order": {"agree": 9, "disagree": 0, "too_close_to_tell": 1}, "mean_difference": -0.12, "mean_absolute_difference_as_percent_of_the_mean_size": 6.2, "mean_absolute_difference_in_changes_between_members_as_percent_of_their_mean_size": 2.5}, "B2GP-PLYP-D3(BJ) against ωB97M-V": {"on_each_member's_sign": {"agree": 5, "disagree": 0}, "on_each_pair's_order": {"agree": 9, "disagree": 0, "too_close_to_tell": 1}, "mean_difference": -0.094, "mean_absolute_difference_as_percent_of_the_mean_size": 4.8, "mean_absolute_difference_in_changes_between_members_as_percent_of_their_mean_size": 2.5}, "CCSD(T) against ωB97M-V": {"on_each_member's_sign": {"agree": 5, "disagree": 0}, "on_each_pair's_order": {"agree": 9, "disagree": 0, "too_close_to_tell": 1}, "mean_difference": -0.018, "mean_absolute_difference_as_percent_of_the_mean_size": 1.3, "mean_absolute_difference_in_changes_between_members_as_percent_of_their_mean_size": 3.2}}}, {"quantity": "the threshold at 0 K of dissociative ionisation, in eV", "methods_and_checks": ["A threshold is the least energy that an electron has to bring for the parts at rest, with no barrier or resonance calculated, and a negative one means that the step gives out energy. Single points in PySCF, in a triple-zeta basis with diffuse functions (quadruple zeta for CCSD(T)), on ωB97X-D3(BJ) structures, with a shared spin–orbit shift and, unless the value is vertical, zero-point energy. A member may never have been made. Each ion has the lowest form that any start reached. Other isomers weren't searched for, and may lie lower. The check that follows covers only the members that are marked as within it. On 16 measured thresholds of dissociative ionisation (of halomethanes, three hydrides and three carbonyls), ωB97M-V is off by a mean of 0.25 eV (2.1%), which passes the limit of 3% that was set beforehand, as do its trends."], "members": [{"member": "e⁻ + MgCpBr → MgBr⁺ + Cp + 2 e⁻ (X = Cp)", "ωB97M-V": 11.16, "PBE0-D3(BJ)": 11.17, "r²SCAN-D4": 11.12, "B2GP-PLYP-D3(BJ)": 11.22, "CCSD(T)": 11.27}, {"member": "e⁻ + MgClBr → MgBr⁺ + Cl + 2 e⁻ (X = Cl)", "ωB97M-V": 12.31, "PBE0-D3(BJ)": 12.29, "r²SCAN-D4": 12.35, "B2GP-PLYP-D3(BJ)": 12.27, "CCSD(T)": 12.33}, {"member": "e⁻ + MgBr2 → MgBr⁺ + Br + 2 e⁻ (X = Br)", "ωB97M-V": 11.62, "PBE0-D3(BJ)": 11.71, "r²SCAN-D4": 11.78, "B2GP-PLYP-D3(BJ)": 11.68, "CCSD(T)": 11.71}, {"member": "e⁻ + MgBr(NH2) → MgBr⁺ + NH2 + 2 e⁻ (X = NH2, amido)", "ωB97M-V": 11.12, "PBE0-D3(BJ)": 11.03, "r²SCAN-D4": 10.99, "B2GP-PLYP-D3(BJ)": 11.1, "CCSD(T)": 11.18}, {"member": "e⁻ + MgBr(OH) → MgBr⁺ + OH + 2 e⁻ (X = OH, hydroxo)", "ωB97M-V": 12.17, "PBE0-D3(BJ)": 12.07, "r²SCAN-D4": 12.12, "B2GP-PLYP-D3(BJ)": 12.21, "CCSD(T)": 12.31}], "agreement": {"margin": 0.05, "all methods": {"on_each_member's_sign": {"agree": 5, "disagree": 0}, "on_each_pair's_order": {"agree": 8, "disagree": 0, "too_close_to_tell": 2}}, "PBE0-D3(BJ) against ωB97M-V": {"on_each_member's_sign": {"agree": 5, "disagree": 0}, "on_each_pair's_order": {"agree": 9, "disagree": 0, "too_close_to_tell": 1}, "mean_difference": -0.022, "mean_absolute_difference_as_percent_of_the_mean_size": 0.5, "mean_absolute_difference_in_changes_between_members_as_percent_of_their_mean_size": 14.2}, "r²SCAN-D4 against ωB97M-V": {"on_each_member's_sign": {"agree": 5, "disagree": 0}, "on_each_pair's_order": {"agree": 9, "disagree": 0, "too_close_to_tell": 1}, "mean_difference": -0.004, "mean_absolute_difference_as_percent_of_the_mean_size": 0.7, "mean_absolute_difference_in_changes_between_members_as_percent_of_their_mean_size": 19.8}, "B2GP-PLYP-D3(BJ) against ωB97M-V": {"on_each_member's_sign": {"agree": 5, "disagree": 0}, "on_each_pair's_order": {"agree": 9, "disagree": 0, "too_close_to_tell": 1}, "mean_difference": 0.02, "mean_absolute_difference_as_percent_of_the_mean_size": 0.4, "mean_absolute_difference_in_changes_between_members_as_percent_of_their_mean_size": 8.3}, "CCSD(T) against ωB97M-V": {"on_each_member's_sign": {"agree": 5, "disagree": 0}, "on_each_pair's_order": {"agree": 8, "disagree": 0, "too_close_to_tell": 2}, "mean_difference": 0.084, "mean_absolute_difference_as_percent_of_the_mean_size": 0.7, "mean_absolute_difference_in_changes_between_members_as_percent_of_their_mean_size": 8.6}}}, {"quantity": "the threshold at 0 K of dissociative attachment, with the electron on what remains, in eV", "methods_and_checks": ["A threshold is the least energy that an electron has to bring for the parts at rest, with no barrier or resonance calculated, and a negative one means that the step gives out energy. Single points in PySCF, in a triple-zeta basis with diffuse functions (quadruple zeta for CCSD(T)), on ωB97X-D3(BJ) structures, with a shared spin–orbit shift and, unless the value is vertical, zero-point energy. A member may never have been made. Each ion has the lowest form that any start reached. Other isomers weren't searched for, and may lie lower. Thresholds of attachment aren't checked against measurements."], "members": [{"member": "e⁻ + MgCpBr → MgBr⁻ + Cp (X = Cp)", "ωB97M-V": 1.92, "PBE0-D3(BJ)": 1.88, "r²SCAN-D4": 1.97, "B2GP-PLYP-D3(BJ)": 2.03, "CCSD(T)": 1.99}, {"member": "e⁻ + MgClBr → MgBr⁻ + Cl (X = Cl)", "ωB97M-V": 3.07, "PBE0-D3(BJ)": 2.99, "r²SCAN-D4": 3.2, "B2GP-PLYP-D3(BJ)": 3.07, "CCSD(T)": 3.05}, {"member": "e⁻ + MgBr2 → MgBr⁻ + Br (X = Br)", "ωB97M-V": 2.39, "PBE0-D3(BJ)": 2.42, "r²SCAN-D4": 2.62, "B2GP-PLYP-D3(BJ)": 2.48, "CCSD(T)": 2.42}, {"member": "e⁻ + MgBr(NH2) → MgBr⁻ + NH2 (X = NH2, amido)", "ωB97M-V": 1.89, "PBE0-D3(BJ)": 1.74, "r²SCAN-D4": 1.84, "B2GP-PLYP-D3(BJ)": 1.91, "CCSD(T)": 1.9}, {"member": "e⁻ + MgBr(OH) → MgBr⁻ + OH (X = OH, hydroxo)", "ωB97M-V": 2.94, "PBE0-D3(BJ)": 2.77, "r²SCAN-D4": 2.97, "B2GP-PLYP-D3(BJ)": 3.01, "CCSD(T)": 3.03}], "agreement": {"margin": 0.05, "all methods": {"on_each_member's_sign": {"agree": 5, "disagree": 0}, "on_each_pair's_order": {"agree": 8, "disagree": 0, "too_close_to_tell": 2}}, "PBE0-D3(BJ) against ωB97M-V": {"on_each_member's_sign": {"agree": 5, "disagree": 0}, "on_each_pair's_order": {"agree": 9, "disagree": 0, "too_close_to_tell": 1}, "mean_difference": -0.082, "mean_absolute_difference_as_percent_of_the_mean_size": 3.8, "mean_absolute_difference_in_changes_between_members_as_percent_of_their_mean_size": 15.1}, "r²SCAN-D4 against ωB97M-V": {"on_each_member's_sign": {"agree": 5, "disagree": 0}, "on_each_pair's_order": {"agree": 9, "disagree": 0, "too_close_to_tell": 1}, "mean_difference": 0.078, "mean_absolute_difference_as_percent_of_the_mean_size": 4.0, "mean_absolute_difference_in_changes_between_members_as_percent_of_their_mean_size": 19.5}, "B2GP-PLYP-D3(BJ) against ωB97M-V": {"on_each_member's_sign": {"agree": 5, "disagree": 0}, "on_each_pair's_order": {"agree": 9, "disagree": 0, "too_close_to_tell": 1}, "mean_difference": 0.058, "mean_absolute_difference_as_percent_of_the_mean_size": 2.4, "mean_absolute_difference_in_changes_between_members_as_percent_of_their_mean_size": 8.6}, "CCSD(T) against ωB97M-V": {"on_each_member's_sign": {"agree": 5, "disagree": 0}, "on_each_pair's_order": {"agree": 8, "disagree": 0, "too_close_to_tell": 2}, "mean_difference": 0.036, "mean_absolute_difference_as_percent_of_the_mean_size": 1.8, "mean_absolute_difference_in_changes_between_members_as_percent_of_their_mean_size": 8.3}}}]}